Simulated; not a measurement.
{"formula": "CoP", "space_group": "Pnma", "property": "the elastic constants, and the bulk, shear and Young's moduli", "method": {"name": "small strains, starting from the crystal as relaxed in optB86b-vdW", "program": "VASP 6.6.1", "run_in": "optB86b-vdW", "as_run": ["VASP strained the relaxed crystal, in optB86b-vdW."], "in_general": "The cell is strained slightly along each independent direction, its atoms are relaxed, and the elastic constants are read from the stresses, in the ground state's own method and magnetic order. The moduli are Hill's means for a dense polycrystal at 0 K. They say how a perfect crystal gives at first, and nothing of when it yields or breaks. Our DFT code, VASP or ABINIT gives the forces and stresses, and our own scripts fit the constants to them. Outside our DFT code they also relax the atoms, and they correct VASP's stress for its cutoff."}, "notes": ["VASP strained the relaxed crystal, in optB86b-vdW."], "values": {"bulk_modulus_in_GPa": 201, "shear_modulus_in_GPa": 113, "Young's_modulus_in_GPa": 285}, "structure": {"cell": {"a": 5.052, "b": 3.26, "c": 5.518}, "sites": [["Co", "4c", 0.0004, 0.25, 0.1964], ["P", "4c", 0.1924, 0.25, 0.5831]], "relaxed_in": "optB86b-vdW", "starting_structure": "a measured one from the Crystallography Open Database"}, "notes_on_the_results": {"notes": ["Elastic constants in GPa (atoms relaxed under strains of about 2%, x along a and y in the plane of a and b): C₁₁ = 358, C₁₂ = 141, C₁₃ = 123, C₂₂ = 311, C₂₃ = 142, C₃₃ = 329, C₄₄ = 117, C₅₅ = 136, C₆₆ = 121.", "A polycrystal, by Hill's mean: bulk modulus 201 GPa, shear modulus 113 GPa, Young's modulus 285 GPa, Poisson's ratio 0.26."]}, "run_times": {"this_calculation": ["The learned potential PET-OMat, finite-difference Hessian to precondition DFT's relaxation, 6 runs (8 atoms): 8 to 10 s each on 4 vCPUs (AMD EPYC), summing to 52 s.", "VASP, optB86b-vdW relaxation in a fixed cell for the elastic constants, 6 runs (8 atoms, 3,528 k-points): from 26 min to 55 min (both of those: 3 steps) on 16 vCPUs, summing to 3.6 h.", "Together these used 57 vCPU-hours."]}}